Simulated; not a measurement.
{"formula": "La3BeInS7", "space_group": "P6_3", "property": "lattice thermal conductivity", "of": {"temperature_K": 600}, "method": {"name": "the phonons' Boltzmann equation with three-phonon, four-phonon and isotope scattering, and wave-like tunnelling between branches, on forces from r²SCAN", "program": "The DFT code, phono3py 4.13 and FourPhonon 1.3, with our own scripts for the force constants", "known_error": "In our test of r²SCAN near 300 K on 7 crystals with such strongly damped phonons, it was typically a factor of 1.4 from the measured value, and mostly too low."}, "notes": ["The crystal is taken as perfectly ordered, and any mixing of its elements on one kind of site, as in a solid solution, would usually lower the conductivity, and greatly if their masses differ widely.", "The conductivity is a mean over directions, for the perfect lattice as it is at 0 K, whether or not that survives to this temperature.", "The force constants were fitted to the forces in 58 randomly displaced supercells, with Born charges found by perturbation theory with r²SCAN.", "The strongest bonds set the cubic forces' share, which says little of a loosely held atom.", "The carriers' medians are weighted by the heat that each mode carries, and that of the free path needn't be the product of the other two. These medians follow whichever modes still carry the heat, so more scattering can raise them.", "Branches are counted from the lowest at each wavevector.", "The phonons' mesh has 225 wavevectors, and a listed mode's share of the heat is that of all its equivalent wavevectors together. The modes nearest Γ also stand for the longer waves that the mesh misses, so their shares, and those of the lowest frequencies, depend on the mesh.", "Tunnelling between branches is in the conductivity, and is left out of the shares of the heat and of the medians.", "An element's sites are numbered in the order in which the structure lists them.", "Wavevectors q are in the reciprocal axes of the conventional cell.", "The remaining notes are on the crystal's structure and ground state.", "The gap in r²SCAN is typically 20 to 30% too narrow, by our tests."], "caution": "Some of these results are doubtful; see the notes after them.", "values": {"conductivity_W_per_m_K": 1.0, "conductivity_by_axis_W_per_m_K": {"a": 0.87, "b": 0.87, "c": 1.4}, "isotopically_pure_conductivity_W_per_m_K": 1.0, "conductivity_in_100_nm_grains_W_per_m_K": 0.86, "conductivity_by_axis_within_one_100_nm_grain_W_per_m_K": {"a": 0.73, "b": 0.73, "c": 1.1}, "frequency_below_which_heat_is_carried_in_100_nm_grains_cm-1": {"50%": 37, "90%": 128}, "percent_of_heat_by_the_lowest_three_branches_in_100_nm_grains": 73, "lattice_thermal_diffusivity_mm2_per_s": 0.6, "isochoric_heat_capacity_MJ_per_m3_K": 1.73, "heat_carriers": {"median_free_path_nm": 27, "median_speed_km_per_s": 2.4, "median_lifetime_ps": 7.4, "percent_of_heat_capacity_that_carries_half_the_heat": 0.39}, "frequency_below_which_heat_is_carried_cm-1": {"50%": 34, "90%": 104}, "percent_of_heat_by_frequency_cm-1": {"0 to 20": 10, "20 to 40": 52, "40 to 60": 20, "60 to 80": 5, "80 to 100": 2, "100 to 120": 2, "120 to 140": 1, "140 to 160": 2, "over 160": 5}, "percent_of_heat_by_branch": {"1": 26, "2": 24, "3": 30, "4": 2, "5": 1, "6": 1, "7 to 72": 16}, "modes_that_carry_the_most_heat": [{"branch": 3, "at": "q = (1/5, 0, 1/9)", "equivalent_wavevectors": 12, "frequency_cm-1": 43, "speed_km_per_s": 3.9, "lifetime_ps": 7.3, "percent_of_heat": 9.5}, {"branch": 3, "at": "q = (1/5, 0, 0)", "equivalent_wavevectors": 6, "frequency_cm-1": 34, "speed_km_per_s": 4.1, "lifetime_ps": 9.9, "percent_of_heat": 8.7}, {"branch": 3, "at": "q = (0, 0, 1/9)", "equivalent_wavevectors": 2, "frequency_cm-1": 26, "speed_km_per_s": 4.3, "lifetime_ps": 32, "percent_of_heat": 8.4}, {"branch": 1, "at": "q = (1/5, 0, 1/9)", "equivalent_wavevectors": 12, "frequency_cm-1": 23, "speed_km_per_s": 2.2, "lifetime_ps": 17, "percent_of_heat": 7.2}, {"branch": 2, "at": "q = (1/5, 0, 1/9)", "equivalent_wavevectors": 12, "frequency_cm-1": 25, "speed_km_per_s": 2.5, "lifetime_ps": 11, "percent_of_heat": 5.6}, {"branch": 1, "at": "q = (1/5, 0, 0)", "equivalent_wavevectors": 6, "frequency_cm-1": 20, "speed_km_per_s": 2.5, "lifetime_ps": 17, "percent_of_heat": 5.5}, {"branch": 2, "at": "q = (1/5, 0, 0)", "equivalent_wavevectors": 6, "frequency_cm-1": 20, "speed_km_per_s": 2.6, "lifetime_ps": 14, "percent_of_heat": 4.8}, {"branch": 1, "at": "q = (1/5, 0, 2/9)", "equivalent_wavevectors": 12, "frequency_cm-1": 33, "speed_km_per_s": 2.1, "lifetime_ps": 8.4, "percent_of_heat": 2.5}], "heat_capacity_weighted_anharmonic_linewidth_percent_of_frequency": 5.8, "cubic_forces_at_classical_thermal_displacements_percent_of_harmonic": 26, "four_phonon_percent_of_heat_carrying_phonons_scattering": 9, "tunnelling_percent_of_conductivity": 29}, "structure": {"cell": {"a": 10.202, "c": 6.213}, "sites": [["La", "6c", 0.1416, 0.3947, 0], ["Be", "2b", "1/3", "2/3", 0.4124], ["In", "2a", 0, 0, 0.2943], ["S", "2b", "1/3", "2/3", 0.759], ["S", "6c", 0.0871, 0.2364, 0.5525], ["S", "6c", 0.1133, 0.5916, 0.282]], "relaxed_in": "r²SCAN", "starting_structure": "a calculated one from the Materials Project"}, "ground_state": {"method": "r²SCAN", "program": "dft", "energy_above_hull_meV_per_atom": 76, "magnetic_order": "none"}, "notes_on_the_results": {"notes": ["The conductivity would be 8% higher without four-phonon scattering, and unchanged in the relaxation-time approximation.", "Our own correction for the longest sound waves, which phono3py's mesh samples poorly, gives 15% of the conductivity.", "The grains' walls are taken to scatter every phonon. The conductivity in grains includes 0.30 W/(m K) of tunnelling, which was calculated again with the walls' scattering added to the modes' widths. The values by axis within one grain include tunnelling.", "Tunnelling isn't calculated again for the mean values without four-phonon scattering and with one isotope of each element, but is held at 0.30 W/(m K).", "By the fitted force constants, the lowest optical mode at Γ is 54 cm⁻¹, with 64% of its kinetic energy on La, 22% on S (17% on S2) and 14% on In; and the lowest mode of the waves that double the cell, at M, is 42 cm⁻¹, moving the atoms mostly perpendicular to c, with 56% of its kinetic energy on La, 23% on S (13% on S2) and 21% on In. A mode can be low because its atoms are heavy, so these shares needn't show which atom is held most loosely.", "At 600 K its phonons are strongly damped. Heat then also shifts their frequencies, which is left out, and can change the value by a third or more.", "A separate calculation of its harmonic spectrum, by frozen waves, found no imaginary mode at its own wavevectors."]}, "run_times": {"this_property": ["Drawing of randomly displaced supercells: 2 s on 4 vCPUs (AMD EPYC).", "r²SCAN single point, 62 runs: from 13 s (72 atoms, 3 k-points) to 75 s (120 atoms, 9 k-points) on 16 vCPUs (AMD EPYC), summing to 28 min.", "r²SCAN DFPT permittivity and Born charges with their ground state (24 atoms, 45 k-points, further k-points of its own for the field's response): 35 s on 16 vCPUs (AMD EPYC).", "phono3py and FourPhonon, phonon Boltzmann transport with three-phonon scattering and randomly sampled four-phonon processes, after a fit of force constants to given forces (24 atoms, 225 three-phonon q-points): 3.8 min on 16 vCPUs (AMD EPYC).", "Together these used 8.5 vCPU-hours."]}}